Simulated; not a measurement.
{"formula": "AlN", "space_group": "P6_3mc", "property": "point defect", "of": {"defect": "Be on Al's site", "site": ["Al", "2b", "1/3", "2/3", 0.2489]}, "method": {"name": "HSE06 supercell at one k-point, with the atoms held where r²SCAN left them after a search in PBEsol, and corrected for its size", "program": "VASP 6.6.1, with our DFT code for the band gap and the permittivities, and pydefect 0.10.1 for the correction", "known_error": "Only two deep acceptors' levels were checked, which were 0.06 and 0.13 eV deeper than measured; it binds localised holes less deeply than our study in r²SCAN, by up to 2 eV in the widest gaps."}, "notes": ["Only the nearest neighbours are listed, so longer bonds may be left out.", "The remaining notes are on the crystal's structure and ground state.", "A crystal with this formula and space group has been made, but this one began from another, predicted structure, and needn't have the same arrangement of atoms.", "The gap in r²SCAN is typically 20 to 30% too narrow, by our tests."], "caution": "Some of these results are doubtful; see the notes after them.", "structure": {"cell": {"a": 3.097, "c": 10.034}, "sites": [["Al", "2a", 0, 0, 0], ["Al", "2b", "1/3", "2/3", 0.2489], ["N", "2a", 0, 0, 0.3105], ["N", "2b", "1/3", "2/3", 0.0605]], "relaxed_in": "r²SCAN", "starting_structure": "a calculated one from the Open Quantum Materials Database"}, "values": {"host_band_gap_eV": 5.31, "stable_charges": [0, -1], "further_charges_may_be_stable": true, "transition_levels": [{"charges": "0/-1", "above_valence_band_eV": 1.1, "below_conduction_band_eV": 4.21}]}, "ground_state": {"method": "r²SCAN", "program": "our DFT code", "energy_above_hull_meV_per_atom": 13, "magnetic_order": "none"}, "notes_on_the_results": {"notes": ["Charges from +3 to −1 were calculated, in a supercell of 96 atoms whose images lie 10.0 Å apart. There, at one mean-value k-point, away from Γ, VASP relaxed 21 defect structures with PBEsol, and then, with r²SCAN, the best at each charge that the defect held. A relaxation stops, often at its first step in the second functional, once it is predicted to gain under 4 meV more in the first or 8 meV in the second, and that gain is counted. One that runs out of steps may have up to 50 meV left. The size correction (after Kumagai and Oba) uses a static permittivity of 7.9 to 8.5 by axis. Of two sites it is on the one that is lowest at a charge of −1, by 0.08 eV in PBEsol. Its other charges were started only there, and on another site its levels may differ.", "VASP then ran HSE06 on four of the defect's structures and on the perfect cell, with the atoms held. Those are the states that were stable in r²SCAN or might become so, and the hybrid hasn't tested any other charge. The valence-band top is the perfect cell's highest level, moved by r²SCAN's step from its k-point to the true top, and the gap of 5.3 eV is HSE06's by our DFT code.", "As the Fermi level rises through the gap, the defect's charge goes from 0 to −1. (0/−1) lies 1.10 eV above the valence-band top and 4.21 eV below the conduction-band bottom. No positive state was found to be stable in the gap (but no starting structure put a second hole into the first one's distortion).", "Counting from the valence-band top, the study from r²SCAN's energies, in the same gap, has (0/−1) at 1.44 eV. That study's energy at a charge of 0 isn't plain r²SCAN's, whose self-interaction tends to spread a carrier. The trapped hole's energy is taken from its orbital, as calculated in the same structure without that carrier.", "At a charge of −1, it has 4 N at 1.83 Å, where Al had 4 N at 1.89 Å. At a charge of 0, with one unpaired electron and 70% of the atoms' spin on one N, it has 3 N at 1.73 Å, where Al had 4 N at 1.89 Å (of which 1 N is now 2.48 Å away), and lies 0.4 Å off the site.", "At a charge of +3, HSE06 leaves a force of 1.3 eV/Å, net of any in the perfect cell, on an atom of a localised state that misses being stable by 0.19 eV, so that state might gain up to some tenths of an eV by relaxing. With self-interaction taken out, the study in r²SCAN traps a hole 1.44 eV from the valence-band top, at a charge of 0. Methods can differ by half an eV or more on such a carrier, even on one structure.", "HSE06 often makes so wide a gap too narrow, by a few tenths of an eV or, in the widest, by over 2 eV, so levels may lie further from one edge or both than is given, and one just inside the true gap may be missed.", "The remaining notes are on the crystal's structure and ground state.", "The crystal lies 13 meV per atom above another structure of this formula, a measured one (COD 9008860) in space group P6_3mc too but with its atoms arranged differently."]}, "run_times": {"this_property": ["Our DFT code, r²SCAN single point (8 atoms, 192 k-points): 7 s on 4 vCPUs (AMD EPYC).", "Our DFT code, HSE06 single point (8 atoms, 72 k-points): 8 s on 16 vCPUs (AMD EPYC).", "Our DFT code, r²SCAN single point with band energies (8 atoms, 300 k-points, bands at 4 k-points): 7 s on 4 vCPUs (AMD EPYC).", "Our DFT code, r²SCAN DFPT Γ-point phonons, permittivity and Born charges with their ground state (8 atoms, 192 k-points, further k-points of its own for the field's response): 11 s on 16 vCPUs (AMD EPYC).", "pydefect, finite-size charge corrections, 29 runs: 2 to 4 s each on 4 vCPUs (AMD EPYC), summing to 70 s.", "Its runs, timed or not, include those on the perfect crystal, and the semilocal search for the defect's structures."]}}